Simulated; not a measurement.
{"formula": "LiPd6Pt", "space_group": "Fm-3m", "property": "Bader charges", "method": {"name": "r²SCAN, with Bader's analysis of the density", "program": "our DFT code", "known_error": "In our tests on over 100 crystals, our DFT code's and VASP's mean charges of an element differed by 0.01 e in the median, and by about 0.3 e at most, in perchlorates, where our DFT code's match a calculation with all the electrons."}, "notes": ["A Bader charge is not an oxidation state: in a salt it's usually smaller, and in an alloy it also counts how the atoms share the space.", "Our own script averages the atoms' charges, and gives any maximum of the density on a bond between two like atoms of a non-metal or metalloid to those atoms.", "Electrons between the atoms, as in an electride, count as an atom's unless the density has a maximum there.", "The values leave out spin–orbit coupling."], "caution": "The crystal's structure or ground state is in some doubt; see the notes after the results.", "structure": {"cell": {"a": 7.76}, "sites": [["Li", "4a", 0, 0, 0], ["Pd", "24d", 0, 0.25, 0.25], ["Pt", "4b", 0.5, 0.5, 0.5]], "relaxed_in": "r²SCAN", "starting_structure": "a calculated one from the Open Quantum Materials Database"}, "values": {"mean_charges_e": {"Li": 0.87, "Pd": -0.1, "Pt": -0.26}, "mean_basin_volumes_Å3": {"Li": 3.2, "Pd": 16.2, "Pt": 16.7}}, "ground_state": {"method": "r²SCAN", "program": "our DFT code", "energy_above_hull_meV_per_atom": 0, "magnetic_order": "ferromagnetic", "kind_of_order_is_decided_in_this_method": false}, "notes_on_the_results": {"notes": ["The remaining notes are on the crystal's structure and ground state.", "The magnetic order is undecided, since the lowest states are too close to rank with confidence. DFT often gives a metal weak moments that the real one lacks, so this one's may not be real.", "Spin–orbit coupling takes the ground state's largest spin moment from 0.24 to 0.16 μB."]}, "run_times": {"this_property": ["Our DFT code, r²SCAN single point with Bader charges (8 atoms, 9×9×9 k-mesh, spin-polarised): 27 s on 4 vCPUs (AMD EPYC)."]}}